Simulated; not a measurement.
{"formula": "Ti4GeAs7", "space_group": "Pm", "property": "relaxed structure and formation energy", "method": {"name": "r²SCAN", "program": "dft", "known_error": "On compounds other than oxides and halides in our tests, it missed measured formation enthalpies by 0.06 eV per atom and volumes by 1.6% on average. Its competing phases and elements may have used any of our builds. Put on one zero, their energies agreed within 0.13 meV per atom in nine of ten, but about one magnetic run in fifty ended in another state."}, "notes": ["A learned potential took the relaxation's first steps, and DFT finished it. No distortion of lower symmetry was looked for, except any that an order of spins or orbitals brings, so the crystal may be unstable against one.", "The hull is built from a list of measured and predicted phases of these elements, in the same method. Most of those were relaxed by a learned potential and then loosely by DFT, which in a few left the potential's cell as it was.", "In our tests the cohesive energies of 22 transition metals missed by 0.4 eV per atom on average, and a compound carries its elements' errors in proportion.", "The states at the Fermi level are averaged over about 0.1 eV.", "A label such as Ti1 counts that element's sites, in the structure's order.", "The formation energy is relative to ω-Ti (lower in r²SCAN than its usual form), diamond Ge and black As (not its usual form).", "Our list of phases has no other structure of this formula, so none was compared."], "values": {"formation_energy_eV_per_atom": -0.674, "energy_above_hull_meV_per_atom": 49, "cohesive_energy_eV_per_atom": 4.23, "band_gap_eV": 0.0, "states_at_fermi_level_per_eV_per_atom": 0.25, "unenhanced_sommerfeld_coefficient_mJ_per_K2_per_mol_of_atoms": 0.58, "density_g_per_cm3": 6.51, "volume_Å3_per_atom": 16.76, "magnetic_order": "none", "dimensions_of_bonding": 3, "is_polar": true, "nearest_neighbours_Å": {"Ge–As": 2.53, "As–As": 2.56, "Ti–As": 2.61, "Ti–Ge": 2.64}, "neighbours": {"Ti1 and Ti2": "8 As at 2.66 to 2.87 Å and 1 Ge at 2.64 to 2.77 Å", "Ti3": "9 As at 2.66 to 2.92 Å", "Ti4": "7 As at 2.61 to 2.87 Å and 2 Ge at 2.69 Å", "Ge": "4 As (2 at 2.53 and 2 at 2.70 Å) and 4 Ti (1 at 2.64, 2 at 2.69 and 1 at 2.77 Å)", "As1, As2 and As5": "5 Ti at 2.70 to 2.92 Å and 2 As at 2.77 to 2.82 Å", "As3 and As6": "4 As at 2.56 to 2.78 Å and 4 Ti at 2.61 to 2.77 Å", "As4": "2 Ge at 2.53 Å, 4 Ti (3 at 2.66 and 1 at 2.72 Å) and 2 As at 2.82 Å", "As7": "2 Ge at 2.70 Å and 5 Ti (2 at 2.71, 2 at 2.76 and 1 at 2.87 Å)"}, "shortest_distances_of_other_pairs_Å": {"Ti–Ti": 3.55, "Ge–Ge": 3.55}, "lowest_mixture_of_other_formulas": [{"formula": "TiAs", "space_group": "P6_3/mmc", "share_of_atoms": 0.667, "formation_energy_eV_per_atom": -1.06, "structure_is_from": "the Materials Project"}, {"formula": "GeAs2", "space_group": "Pbam", "share_of_atoms": 0.25, "formation_energy_eV_per_atom": -0.064, "structure_is_from": "the Materials Project"}, {"formula": "As", "share_of_atoms": 0.083}], "energy_above_that_mixture_meV_per_atom": 49}, "structure": {"cell": {"a": 6.533, "b": 3.55, "c": 8.671, "beta": 89.98}, "sites": [["Ti", "1a", 0, 0, 0], ["Ti", "1a", 0.498, 0, 0.1788], ["Ti", "1b", 0.0251, 0.5, 0.5045], ["Ti", "1b", 0.5263, 0.5, 0.6732], ["Ge", "1a", 0.3957, 0, 0.8846], ["As", "1a", 0.3377, 0, 0.4869], ["As", "1a", 0.8384, 0, 0.6934], ["As", "1a", 0.892, 0, 0.2955], ["As", "1b", 0.1437, 0.5, 0.7979], ["As", "1b", 0.1861, 0.5, 0.1899], ["As", "1b", 0.635, 0.5, 0.383], ["As", "1b", 0.6769, 0.5, 0.9845]], "relaxed_in": "r²SCAN", "before_relaxation": {"source": "a guess, made by putting other elements into a known structure and scaling its cell", "space_group": "Pm", "cell": {"a": 6.645, "b": 3.613, "c": 8.683, "beta": 90.44}, "sites": [["Ti", "1a", 0, 0, 0], ["Ti", "1a", 0.4925, 0, 0.1718], ["Ti", "1b", 0.0154, 0.5, 0.5058], ["Ti", "1b", 0.5161, 0.5, 0.684], ["Ge", "1a", 0.3892, 0, 0.8862], ["As", "1a", 0.3235, 0, 0.4924], ["As", "1a", 0.8279, 0, 0.6962], ["As", "1a", 0.8869, 0, 0.2943], ["As", "1b", 0.1448, 0.5, 0.802], ["As", "1b", 0.1876, 0.5, 0.1892], ["As", "1b", 0.6211, 0.5, 0.3863], ["As", "1b", 0.6778, 0.5, 0.9827]]}}, "notes_on_the_results": {"notes": ["Through its 7 to 9 As, each Ti shares faces with 2 to 4 Ti, edges with 6 to 8 Ti and 0 to 2 Ge, and corners with 4 to 8 Ti and 0 to 4 Ge. Through its 4 As, Ge shares edges with 5 Ti and 2 Ge, and corners with 8 Ti.", "No lower state came from starting with parallel spins."]}, "run_times": {"relaxation_and_ground_state": ["The learned potential PET-MAD, first guess at the structure, which DFT may not use (12 atoms): 16 s on 4 vCPUs (AMD EPYC).", "r²SCAN single point, 2 runs (12 atoms): 18 s (48 k-points, spin-polarised) and 19 s (168 k-points, light settings) on 4 vCPUs (AMD EPYC).", "r²SCAN single point, 3 runs (12 atoms): from 13 s to 28 s (both of those: 168 k-points, spin-polarised, light settings) on 16 vCPUs, summing to 57 s.", "r²SCAN relaxation (12 atoms, 192 k-points, 6 steps): 24 s on 16 vCPUs (Intel Xeon).", "r²SCAN single point with band energies (12 atoms, 216 k-points, bands at 310 k-points): 31 s on 16 vCPUs (Intel Xeon).", "Together these used 33 vCPU-minutes."]}}